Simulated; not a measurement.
{"formula": "TiNbN", "space_group": "P3m1", "property": "relaxed structure and formation energy", "method": {"name": "r²SCAN", "program": "dft", "known_error": "On compounds other than oxides and halides in our tests, it missed measured formation enthalpies by 0.06 eV per atom and volumes by 1.6% on average. Its competing phases and elements may have used any of our builds. Put on one zero, their energies agreed within 0.13 meV per atom in nine of ten, but about one magnetic run in fifty ended in another state."}, "notes": ["A learned potential took the relaxation's first steps, and DFT finished it. No distortion of lower symmetry was looked for, except any that an order of spins or orbitals brings, so the crystal may be unstable against one.", "The hull is built from a list of measured and predicted phases of these elements, in the same method. Most of those were relaxed by a learned potential and then loosely by DFT, which in a few left the potential's cell as it was.", "In our tests the cohesive energies of 22 transition metals missed by 0.4 eV per atom on average, and a compound carries its elements' errors in proportion.", "The states at the Fermi level are averaged over about 0.1 eV.", "The formation energy is relative to ω-Ti (lower in r²SCAN than its usual form), bcc Nb and N₂ molecules.", "Our list of phases has no other structure of this formula, so none was compared."], "values": {"formation_energy_eV_per_atom": -1.239, "energy_above_hull_meV_per_atom": 70, "cohesive_energy_eV_per_atom": 6.54, "band_gap_eV": 0.0, "states_at_fermi_level_per_eV_per_atom": 0.27, "unenhanced_sommerfeld_coefficient_mJ_per_K2_per_mol_of_atoms": 0.64, "density_g_per_cm3": 6.61, "volume_Å3_per_atom": 12.95, "magnetic_order": "none", "dimensions_of_bonding": 3, "is_polar": true, "nearest_neighbours_Å": {"Ti–N": 2.09, "Nb–N": 2.19}, "neighbours": {"Ti": "3 N at 2.09 Å, 6 Nb (3 at 2.99 and 3 at 3.00 Å) and 6 Ti at 3.04 Å", "Nb": "3 N at 2.19 Å, 6 Ti (3 at 2.99 and 3 at 3.00 Å) and 6 Nb at 3.04 Å", "N": "3 Ti at 2.09 Å and 3 Nb at 2.19 Å [NTi₃Nb₃ octahedron]"}, "lowest_mixture_of_other_formulas": [{"formula": "Ti6N5", "space_group": "C2/m", "share_of_atoms": 0.611, "formation_energy_eV_per_atom": -1.854, "structure_is_from": "Alexandria"}, {"formula": "Nb", "share_of_atoms": 0.222}, {"formula": "Nb2N", "space_group": "P-31m", "share_of_atoms": 0.167, "formation_energy_eV_per_atom": -1.052, "structure_is_from": "the Materials Project"}], "energy_above_that_mixture_meV_per_atom": 70}, "structure": {"cell": {"a": 3.037, "c": 4.864}, "sites": [["Ti", "1a", 0, 0, 0], ["Nb", "1b", "1/3", "2/3", 0.5013], ["N", "1c", "2/3", "1/3", 0.232]], "relaxed_in": "r²SCAN", "before_relaxation": {"source": "a calculated one from the Alexandria database", "space_group": "P3m1", "cell": {"a": 3.059, "c": 4.878}, "sites": [["Ti", "1a", 0, 0, 0], ["Nb", "1b", "1/3", "2/3", 0.5004], ["N", "1c", "2/3", "1/3", 0.2308]]}}, "notes_on_the_results": {"notes": ["Through its 3 N, Ti shares edges with 3 Nb, and corners with 6 Ti (Ti–N–Ti 93°) and 3 Nb. Through its 3 N, Nb shares edges with 3 Ti, and corners with 3 Ti and 6 Nb (Nb–N–Nb 88°).", "No lower state came from starting with parallel spins.", "It has no gap, as the valence and conduction bands overlap, by at least 0.52 eV."]}, "run_times": {"relaxation_and_ground_state": ["The learned potential PET-MAD, first guess at the structure, which DFT may not use (3 atoms): 13 s on 4 vCPUs (AMD EPYC).", "r²SCAN single point, 4 runs (3 atoms): from 6 s (320 k-points, spin-polarised) to 10 s (972 k-points, spin-polarised, light settings) on 4 vCPUs (Intel Xeon), summing to 32 s.", "r²SCAN relaxation (3 atoms, 1,176 k-points, 6 steps): 12 s on 4 vCPUs (Intel Xeon).", "r²SCAN relaxation (3 atoms, 6,776 k-points, 4 steps): 13 s on 16 vCPUs (Intel Xeon).", "r²SCAN single point with band energies, 2 runs (3 atoms, 1,352 k-points): 9 s (bands at 59 k-points) and 13 s (bands at 639 k-points) on 4 vCPUs (Intel Xeon).", "r²SCAN single point with band energies (3 atoms, 1,352 k-points, bands at 2,125 k-points): 11 s on 16 vCPUs (Intel Xeon).", "Together these used 12 vCPU-minutes."]}}